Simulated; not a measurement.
{"formula": "V5Ir4Pt", "space_group": "P4/mmm", "property": "electric field gradients and quadrupole couplings", "method": {"name": "r²SCAN", "program": "dft", "known_error": "These runs use the DFT code's usual PAW data, as the ground state did."}, "notes": ["The gradients are for atoms at rest. Vzz is the tensor's principal value of largest size. A coupling is the size of eQVzz/h, for the isotope's tabulated quadrupole moment Q (Stone, IAEA, INDC(NDS)-0833, 2021). A site's number counts its element's sites in the structure's order.", "Spin–orbit coupling is left out, which can move the gradients at and beside Ir and Pt. In our tests it moved some heavy elements' by next to nothing, and Bi's in Bi₂Se₃ by over half.", "The gradients are those of the magnetic state, whose order, uneven filling of the orbitals or slight distortion can give a site a gradient or an asymmetry that the structure's symmetry forbids. Where it makes a site's atoms differ, the largest is given. An NQR line leaves out the hyperfine field of that order, which would split it."], "caution": "Some of these results are doubtful; see the notes after them.", "values": {"sites": {"V1": {"Vzz_1e21_V_per_m2": 1.06, "asymmetry": 0.0, "isotope": "51V", "quadrupole_coupling_size_MHz": 1.33, "highest_NQR_line_MHz": 0.285}, "V2": {"Vzz_1e21_V_per_m2": 1.15, "asymmetry": 0.0, "isotope": "51V", "quadrupole_coupling_size_MHz": 1.45, "highest_NQR_line_MHz": 0.31}, "V3": {"Vzz_1e21_V_per_m2": 2.86, "asymmetry": 0.0, "isotope": "51V", "quadrupole_coupling_size_MHz": 3.6, "highest_NQR_line_MHz": 0.772}, "Ir1": {"Vzz_1e21_V_per_m2": 13.5, "asymmetry": 0.0, "Vzz_axis": "along c", "isotope": "191Ir", "quadrupole_coupling_size_MHz": 266, "highest_NQR_line_MHz": 133}, "Ir2": {"Vzz_1e21_V_per_m2": 10.7, "asymmetry": 0.0, "Vzz_axis": "along c", "isotope": "191Ir", "quadrupole_coupling_size_MHz": 212, "highest_NQR_line_MHz": 106}, "Pt": {"Vzz_1e21_V_per_m2": null}}}, "structure": {"cell": {"a": 2.732, "c": 18.444}, "sites": [["V", "1a", 0, 0, 0], ["V", "2g", 0, 0, 0.198], ["V", "2g", 0, 0, 0.3951], ["Ir", "2h", 0.5, 0.5, 0.0987], ["Ir", "2h", 0.5, 0.5, 0.2963], ["Pt", "1d", 0.5, 0.5, 0.5]], "relaxed_in": "r²SCAN", "starting_structure": "a calculated one from the Alexandria database"}, "ground_state": {"method": "r²SCAN", "program": "dft", "energy_above_hull_meV_per_atom": 48, "magnetic_order": "antiferromagnetic"}, "notes_on_the_results": {"notes": ["In 10²¹ V/m², Vzz comes out as +0.78 (asymmetry 0.00) at Pt. That isn't given as a value, since it changes much with the k-points.", "By Löwdin's projections in the DFT code, Ir1's d orbitals hold 7.94 electrons, and dxy + dx²−y² − (dxz + dyz)/2 − dz² is −0.03, with z along the axis of Vzz; Ir2's d orbitals hold 7.93 electrons, and dxy + dx²−y² − (dxz + dyz)/2 − dz² is −0.01, with z along the axis of Vzz. These counts move charge from anions to cations, so they compare only between sites with like neighbours, and to about 0.03 electron. A positive imbalance makes Vzz more positive, but uneven p orbitals, which aren't counted, often outweigh it.", "The gradient at Ir1 and Ir2 is less sure than the known error says.", "At V1, V2 and V3, a coarser mesh of k-points may change the gradient by up to a quarter, or by 0.04 × 10²¹ V/m² where it is small.", "The remaining notes are on the crystal's structure and ground state.", "DFT often gives a metal weak moments that the real one lacks, so this one's may not be real."]}, "run_times": {"this_property": ["r²SCAN single point with electric field gradients (20 atoms, 676 k-points, spin-polarised): 82 s on 16 vCPUs (AMD EPYC).", "r²SCAN single point with electric field gradients on a coarser k-mesh as a check (20 atoms, 324 k-points, spin-polarised): 4.8 min on 4 vCPUs (Intel Xeon).", "r²SCAN single point (20 atoms, 324 k-points, spin-polarised): 73 s on 16 vCPUs (AMD EPYC).", "Together these used 60 vCPU-minutes."]}}